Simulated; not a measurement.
{"formula": "Gd3YO6", "space_group": "Cmc2_1", "property": "magnetic ground state among collinear orders", "method": {"name": "r²SCAN", "program": "dft", "known_error": "On compounds whose moments are Gd's in our tests, it told rightly whether a magnet has a net moment or is an antiferromagnet in 74 of 88, and gave a net moment to 14 of the 68 antiferromagnets. Its competing phases and elements may have used one too. Put on one zero, their energies agreed within 0.13 meV per atom in nine of ten, but about one magnetic run in fifty ended in another state."}, "notes": ["The moments are spins alone, and a site's is that within a sphere whose radius is about 0.4 of its atom's shortest bond.", "A label such as Gd1 counts that element's sites, in the structure's order.", "The gap in r²SCAN is typically 20 to 30% too narrow, by our tests."], "caution": "Some of these results are doubtful; see the notes after them.", "values": {"magnetic_order": "antiferromagnetic", "kind_of_order_is_decided_in_this_method": false, "net_moment_μB_per_formula_unit": 0.0, "site_moments_μB": {"Gd1": [6.86, -6.86], "Gd2": [6.84, -6.84]}, "list_of_orders": [{"order": "the ground state's order (spins opposed in all of the Gd2–Gd2 pairs at 3.64 Å, half of the Gd1–Gd2 pairs at 3.64 Å, all of the Gd1–Gd1 pairs at 3.68 Å, none of the Gd2–Gd2 pairs at 4.32 Å and none at 5.28 Å)", "energy_meV_per_magnetic_atom": -3.4}, {"order": "spins opposed in none of the Gd2–Gd2 pairs at 3.64 Å, all of the Gd1–Gd2 pairs at 3.64 Å, none of the Gd1–Gd1 pairs at 3.68 Å, none of the Gd2–Gd2 pairs at 4.32 Å and none at 5.28 Å", "energy_meV_per_magnetic_atom": -3.3}, {"order": "spins opposed in none of the Gd2–Gd2 pairs at 3.64 Å, none of the Gd1–Gd2 pairs at 3.64 Å, all of the Gd1–Gd1 pairs at 3.68 Å, none of the Gd2–Gd2 pairs at 4.32 Å and all at 5.28 Å", "energy_meV_per_magnetic_atom": -3.1}, {"order": "parallel spins", "energy_meV_per_magnetic_atom": 0}]}, "structure": {"cell": {"a": 9.054, "b": 11.255, "c": 5.751}, "sites": [["Gd", "4a", 0, 0.1023, 0], ["Gd", "8b", 0.2008, 0.3876, 0.0547], ["Y", "4a", 0, 0.3372, 0.567], ["O", "4a", 0, 0.2774, 0.2086], ["O", "4a", 0, 0.484, 0.8416], ["O", "8b", 0.1609, 0.2411, 0.7661], ["O", "8b", 0.162, 0.0173, 0.273]], "relaxed_in": "r²SCAN", "starting_structure": "a calculated one from the Alexandria database"}, "ground_state": {"method": "r²SCAN", "program": "dft", "energy_above_hull_meV_per_atom": 82}, "notes_on_the_results": {"notes": ["By their coarse meshes of k-points, the list's energies can be several meV off.", "Another structure of this formula, one from the Materials Project in space group R-3, lies 67 meV per atom below the crystal.", "The magnetic order is undecided, since the lowest states are too close to rank with confidence. One of them has a net moment of 7.0 μB per formula unit, and the values are for another. Spins are opposed in all of the Gd2–Gd2 pairs at 3.64 Å and in half of the Gd1–Gd2 pairs at 3.64 Å. The pairs that O bridges at over 140° are Gd–O–Gd at 5.28 Å (172°), all parallel.", "This is the lowest state found from 18 collinear starts. The list's distances and energies, per Gd, are from rougher runs with fewer k-points, on the structure relaxed from parallel spins. With the full k-points, and relaxed only where that promised a gain, this state lies 3.4 meV per Gd below parallel spins. Relaxing this order promised next to no gain, so its structure is the one to which the parallel start relaxed. The list leaves out further states, from −3.1 up."]}}